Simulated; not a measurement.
{"series": "Two layers of PtS₂, antiparallel", "what_changes": "the density of added electrons", "about": "These values are gathered from the members' own records, and the series may have further members that aren't given here. A pair of members is compared in the methods that have both. The methods disagree on it if two put it in opposite orders, each by more than any stated margin, and it's otherwise too close to tell if one is within that margin. Signs are counted likewise. A percentage is null where the mean size is within the margin. Agreement between methods doesn't show that they're right.", "quantities": [{"quantity": "the potential's step in the first hollow (AbC AcB), in mV", "methods_and_checks": ["Plane-wave PAW DFT in VASP, for free-standing layers with static nuclei, each in its method's own structure. Each layer's type of structure is assumed, and it may never have been made in that form. A stacking's letters are its planes' sites from the bottom, with capitals for the anions and a space between layers. A step is the electrostatic potential in the vacuum above less that below. With carriers, r²SCAN+rVV10's steps are 38% off those measured in bilayers over one gate, and mostly too high. The atoms are held."], "members": [{"member": "−3×10¹³ electrons/cm²", "r²SCAN+rVV10": 82.0, "LDA": 130.7}, {"member": "−1×10¹³ electrons/cm²", "r²SCAN+rVV10": 90.7, "LDA": 136.7}, {"member": "−0.3×10¹³ electrons/cm²", "r²SCAN+rVV10": 94.1, "LDA": 138.7}, {"member": "0×10¹³ electrons/cm²", "r²SCAN+rVV10": 95.7, "LDA": 139.9}, {"member": "+0.3×10¹³ electrons/cm²", "r²SCAN+rVV10": 90.9, "LDA": 136.7}, {"member": "+1×10¹³ electrons/cm²", "r²SCAN+rVV10": 81.1, "LDA": 129.6}, {"member": "+3×10¹³ electrons/cm²", "r²SCAN+rVV10": 59.6, "LDA": 111.0}], "agreement": {"margin": 0.5, "all methods": {"on_each_member's_sign": {"agree": 7, "disagree": 0}, "on_each_pair's_order": {"agree": 19}}, "LDA against r²SCAN+rVV10": {"on_each_member's_sign": {"agree": 7, "disagree": 0}, "on_each_pair's_order": {"agree": 20, "disagree": 0}, "mean_difference": 47.0, "mean_absolute_difference_as_percent_of_the_mean_size": 55.4, "mean_absolute_difference_in_changes_between_members_as_percent_of_their_mean_size": 22.7}}}, {"quantity": "the energy of the bridge over the first hollow (AbC AcB), in meV per cell"}]}